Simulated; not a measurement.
{"formula": "C16H20Cl2FeMnN6O2", "space_group": "P-1", "property": "effective masses", "method": {"name": "r²SCAN+rVV10 without spin–orbit coupling or phonons, as the bare bands' conductivity masses, averaged over each edge's carriers at 300 K", "program": "The DFT code and BoltzTraP2 26.3.1", "known_error": "We have no test on magnets or on bands as narrow as its holes', whose masses depend strongly on the functional, and whose real carriers often hop as small polarons."}, "notes": ["A carrier's mass is the harmonic mean over directions.", "The distance to the next band is the least at one k-point, among the states within 0.1 eV of the edge.", "A density-of-states mass is that of one band with both spins which would hold as many carriers.", "The moments are held in their order, which a real crystal may have lost at 300 K. Another order, even of nearly the same energy, can halve or double a heavy mass.", "Values are capped at 50 mₑ. A heavier mass is only rough, and the interpolation's noise can make it far too light.", "Coordinates of k are in the reciprocal axes of the conventional cell.", "The remaining notes are on the crystal's structure and ground state.", "Without a U, the gap in r²SCAN+rVV10 of a compound with moments on an open d shell can be several times too narrow.", "r²SCAN+rVV10 can choose the wrong magnetic order, or give one to a crystal that really has none."], "caution": "Some of these results are doubtful; see the notes after them.", "values": {"electron_mass_mₑ": 2.1, "electron_masses_by_direction_mₑ": {"at 5° from b": 0.76, "at 8° from a": 8.4, "normal to the ab plane": "over 50"}, "electron_density_of_states_mass_mₑ": 3.8, "effective_density_of_conduction_states_at_300_K_per_cm3": 1.9e+20, "conduction_bottom_at": "zone-boundary point k = (−0.5, 0.5, 0.5)", "distance_to_the_next_conduction_band_of_its_spin_eV": 0.26, "distance_to_the_conduction_bottom_of_the_other_spin_eV": 0.0, "hole_mass_mₑ": 33, "hole_masses_by_direction_mₑ": {"at 21° from the normal to the bc plane": 15, "at 16° from b": 43, "normal to the ab plane": "over 50"}, "hole_density_of_states_mass_mₑ": 8.1, "effective_density_of_valence_states_at_300_K_per_cm3": 5.8e+20, "valence_top_at": "zone-boundary point k = (−0.5, 0.5, 0.5)", "distance_to_the_next_valence_band_of_its_spin_eV": 0.15, "distance_to_the_valence_top_of_the_other_spin_eV": 0.3}, "structure": {"cell": {"a": 5.793, "b": 6.982, "c": 12.224, "alpha": 98.88, "beta": 101.3, "gamma": 103.2}, "sites": [["Mn", "1a", 0, 0, 0], ["Fe", "1f", 0.5, 0, 0.5], ["C", "2i", 0.023, 0.3718, 0.8701], ["C", "2i", 0.2726, 0.1827, 0.478], ["C", "2i", 0.3069, 0.707, 0.4783], ["C", "2i", 0.3445, 0.7952, 0.1594], ["C", "2i", 0.3505, 0.133, 0.3764], ["C", "2i", 0.389, 0.8001, 0.5966], ["C", "2i", 0.4748, 0.3642, 0.6871], ["C", "2i", 0.4837, 0.2808, 0.5682], ["O", "2i", 0.1202, 0.8695, 0.8493], ["N", "2i", 0.0966, 0.5529, 0.2088], ["N", "2i", 0.1226, 0.7792, 0.0971], ["N", "2i", 0.331, 0.6622, 0.2264], ["H", "2i", 0.0127, 0.7343, 0.8148], ["H", "2i", 0.0862, 0.1488, 0.4864], ["H", "2i", 0.1198, 0.6409, 0.4307], ["H", "2i", 0.2173, 0.429, 0.9064], ["H", "2i", 0.2318, 0.0574, 0.294], ["H", "2i", 0.2773, 0.8411, 0.8787], ["H", "2i", 0.2743, 0.8177, 0.6555], ["H", "2i", 0.3026, 0.2895, 0.7044], ["H", "2i", 0.5127, 0.8988, 0.1581], ["H", "2i", 0.5107, 0.4747, 0.2999], ["Cl", "2i", 0.4061, 0.2456, 0.076]], "relaxed_in": "r²SCAN+rVV10", "starting_structure": "a measured one from the Crystallography Open Database"}, "ground_state": {"method": "r²SCAN+rVV10", "program": "dft", "energy_above_hull_meV_per_atom": 219, "magnetic_order": "ferromagnetic", "kind_of_order_is_decided_in_this_method": false}, "notes_on_the_results": {"notes": ["The conduction band comes within 0.02 eV of its bottom at the zone-boundary point k = (0.5, −0.5, 0) too.", "Electrons, whose edge lies at the zone-boundary point k = (−0.5, 0.5, 0.5): 0.76 mₑ at 5° from b, 8.45 at 8° from a and 370 normal to the ab plane, with a harmonic mean of 2.08. Their band comes within 0.02 eV of that edge at the zone-boundary point k = (0.5, −0.5, 0), where the gap counts as direct. Their density-of-states mass, that of one band with both spins which would hold as many carriers as all their valleys do, is 3.83 mₑ. At the edge's own wavevector, the next band of its spin lies 0.45 eV higher. Among the states within 0.1 eV of the edge, that vertical distance falls to about 0.26 eV. The other spin's edge lies at about the same level.", "The valence band comes within 0.02 eV of its top at the zone-boundary point k = (0.5, −0.5, 0) too.", "Holes, whose edge lies at the zone-boundary point k = (−0.5, 0.5, 0.5): 15.0 mₑ at 21° from the normal to the bc plane, 43.2 at 16° from b and 1700 normal to the ab plane, with a harmonic mean of 33.2. Their band comes within 0.02 eV of that edge at the zone-boundary point k = (0.5, −0.5, 0), where the gap counts as direct. Their density-of-states mass, that of one band with both spins which would hold as many carriers as all their valleys do, is 8.07 mₑ. At the edge's own wavevector, the next band of its spin lies 0.32 eV lower. Among the states within 0.1 eV of the edge, that vertical distance falls to about 0.15 eV. The other spin's edge lies about 0.30 eV lower.", "The gap of these bands, 2.69 eV, is well under HSE06's, 4.69, but HSE06 can overstate the gaps of such compounds, so either may be the nearer.", "The remaining notes are on the crystal's structure and ground state.", "Its volume ends 6% smaller than in the measured structure from which it began. The calculation leaves out thermal and zero-point expansion.", "The magnetic order is undecided, since the lowest states are too close to rank with confidence."]}, "run_times": {"this_property": ["r²SCAN+rVV10 single point with band energies, 5 runs (48 atoms, 120 k-points, spin-polarised): from 51 s (bands at 64 k-points) to 2.0 min (bands at 320 k-points) on 16 vCPUs (AMD EPYC), summing to 6.8 min.", "BoltzTraP2, band interpolation and Boltzmann transport (48 atoms, 12 bands, 580 irreducible k-points): 7 s on 4 vCPUs (Intel Xeon).", "Together these used 1.8 vCPU-hours."]}}